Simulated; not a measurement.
{"formula": "Ga2AsP", "space_group": "I-42d", "property": "relaxed structure and formation energy", "method": {"name": "r²SCAN", "program": "dft", "known_error": "On compounds other than oxides and halides in our tests, it missed measured formation enthalpies by 0.06 eV per atom and volumes by 1.6% on average. Its competing phases and elements may have used one too. Put on one zero, their energies agreed within 0.13 meV per atom in nine of ten, but about one magnetic run in fifty ended in another state."}, "notes": ["A learned potential took the relaxation's first steps, and DFT finished it. No distortion of lower symmetry was looked for, except any that an order of spins or orbitals brings, so the crystal may be unstable against one.", "The hull is built from a list of measured and predicted phases of these elements, in the same method. Most of those were relaxed by a learned potential and then loosely by DFT, which in a few left the potential's cell as it was.", "The gap in r²SCAN is typically 20 to 30% too narrow, by our tests."], "structure": {"cell": {"a": 5.558, "c": 11.104}, "sites": [["Ga", "8d", 0.2621, 0.25, 0.125], ["As", "4a", 0, 0, 0], ["P", "4b", 0, 0, 0.5]], "relaxed_in": "r²SCAN", "before_relaxation": {"source": "a calculated one from the Alexandria database", "space_group": "I-42d", "cell": {"a": 5.622, "c": 11.233}, "sites": [["Ga", "8d", 0.2632, 0.25, 0.125], ["As", "4a", 0, 0, 0], ["P", "4b", 0, 0, 0.5]]}}, "values": {"formation_energy_eV_per_atom": -0.486, "energy_above_hull_meV_per_atom": 3, "cohesive_energy_eV_per_atom": 3.47, "band_gap_eV": 1.65, "gap_is_direct": true, "least_direct_gap_eV": 1.65, "density_g_per_cm3": 4.75, "volume_Å3_per_atom": 21.44, "magnetic_order": "none", "dimensions_of_bonding": 3, "is_polar": false, "nearest_neighbours_Å": {"Ga–P": 2.37, "Ga–As": 2.45}, "neighbours": {"Ga": "2 P at 2.37 Å and 2 As at 2.45 Å [GaP₂As₂ tetrahedron]", "As": "4 Ga at 2.45 Å", "P": "4 Ga at 2.37 Å"}, "shortest_distances_of_other_pairs_Å": {"Ga–Ga": 3.84}, "lowest_mixture_of_other_formulas": [{"formula": "GaAs", "space_group": "F-43m", "share_of_atoms": 0.5, "formation_energy_eV_per_atom": -0.454, "structure_is_from": "the Materials Project"}, {"formula": "GaP", "space_group": "F-43m", "share_of_atoms": 0.5, "formation_energy_eV_per_atom": -0.526, "structure_is_from": "the Materials Project"}], "energy_above_that_mixture_meV_per_atom": 3}, "measured": ["Measured on Ga2AsP (alloy, F-43m): band gap 2.0 eV (300 K).", "Measured on GaP0.5As0.5 (alloy, F-43m): smallest direct gap 2.04 eV (polycrystal, 1e+17 carriers per cm³, 300 K, electroreflectance)."], "notes_on_the_results": {"notes": ["Through its 2 As and 2 P, Ga shares corners with 12 Ga (Ga–P/As–Ga 108 to 111°).", "The formation energy is relative to α-Ga, black As (not its usual form) and black P (measured enthalpies usually start from red P or else from white P, which lies higher).", "An estimate puts this formula's other structure higher. It rests on a stored DFT result in the DFT code's r²SCAN+rVV10, shifted by a fit to the scale of the DFT code's r²SCAN. Only the shift depends on a structure that a learned potential relaxed. The nearest is in space group R3m, and is estimated to lie about 10 meV per atom higher.", "The relaxed crystal is itself among the listed phases, one from Alexandria.", "No moments survive from a start with parallel spins.", "The band gap is direct, at Γ."]}, "run_times": {"relaxation_and_ground_state": ["The learned potential PET-MAD, first guess at the structure, which DFT may not use (8 atoms): 12 s on 4 vCPUs (Intel Xeon).", "r²SCAN single point, 2 runs (8 atoms): 8 s (75 k-points, spin-polarised) and 14 s (245 k-points) on 4 vCPUs (AMD EPYC).", "r²SCAN relaxation (8 atoms, 75 k-points, 4 steps): 15 s on 4 vCPUs (AMD EPYC).", "r²SCAN single point with band energies, 2 runs (8 atoms, 75 k-points): 12 s (bands at 38 k-points) and 13 s (bands at 21 k-points) on 4 vCPUs (AMD EPYC).", "Together these used 4.9 vCPU-minutes."]}}